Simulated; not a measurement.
{"formula": "Na2SnSe3", "space_group": "P2_1/c", "property": "orbital make-up of the electronic states", "method": {"name": "r²SCAN+rVV10, with Löwdin's projections of the states", "program": "our DFT code", "known_error": "In our tests on 61 crystals, our DFT code and VASP agreed within 0.05 eV on a centre and 1 point on a share nine times in ten, but another choice of orbitals often changes a share by 10 to 60% of itself, and typically moves a centre by 0.1 eV, or by 0.3 for an early metal's d and 0.7 for a metal's p."}, "notes": ["Our DFT code projects the states on free atoms' orbitals, made orthogonal by Löwdin's method, and our own script averages over energy, so counts and shares are approximate.", "A shell's centre is the mean energy of the middle 80% of its filled states, over all its element's atoms, and its marks are the means around their 10% and 90% points. Its count includes its share of the bonds, so a formally empty shell has one too.", "Energies are from the valence-band top, and states are counted down to −17 eV. A shell may have gaps between its marks, so its centre is a mean and needn't be a level. Weight in a distant band can pull a mark far out, and the centre too.", "The shares of the highest filled and the lowest empty state are means over any states that are degenerate with them. Those within 0.3 eV can differ, since a flatter band nearby can outweigh that state.", "The rest of the states lies in shells that aren't named, such as most elements' outer s, or in no orbital, as between the atoms. At the lowest empty state it is so large that the named shells are a poor description. Most metals' empty p shells aren't projected on, so their neighbours' counts and shares take in part of that weight.", "These states are calculated without spin–orbit coupling, which would split Se 4p and Sn 5p.", "The remaining notes are on the crystal's structure and ground state.", "The gap in r²SCAN+rVV10 is typically 20 to 30% too narrow, by our tests."], "caution": "The crystal's structure or ground state is in some doubt; see the notes after the results.", "values": {"filled_shells": {"Sn 5s": {"electrons_per_atom": 1.2, "centre_eV": -7.74, "lower_mark_eV": -13.1, "upper_mark_eV": -5.4}, "Sn 5p": {"electrons_per_atom": 2.1, "centre_eV": null, "lower_mark_eV": null, "upper_mark_eV": -1.9}, "Se 4p": {"electrons_per_atom": 4.8, "centre_eV": -1.56, "lower_mark_eV": -4.1, "upper_mark_eV": -0.4}}, "shares_within_0.3_eV_of_the_valence_band_top_percent": {"Se 4p": 98, "Sn 5p": 1, "the rest": 2}, "shares_within_0.3_eV_of_the_conduction_band_bottom_percent": {"Se 4p": 50, "Sn 5s": 26, "Sn 5p": 7, "the rest": 16}, "shares_of_the_highest_filled_state_percent": {"Se 4p": 99, "the rest": 1}, "shares_of_the_lowest_empty_state_percent": {"Se 4p": 40, "Sn 5s": 19, "Sn 5p": 1, "the rest": 40}}, "structure": {"cell": {"a": 7.199, "b": 16.111, "c": 6.136, "beta": 112.83}, "sites": [["Na", "4e", 0.05, 0.165, 0.0113], ["Na", "4e", 0.2621, 0.5253, 0.1769], ["Sn", "4e", 0.4568, 0.1647, 0.6283], ["Se", "4e", 0.089, 0.1446, 0.5328], ["Se", "4e", 0.3011, 0.5508, 0.6787], ["Se", "4e", 0.4836, 0.6814, 0.259]], "relaxed_in": "r²SCAN+rVV10", "starting_structure": "a calculated one from the Materials Project"}, "ground_state": {"method": "r²SCAN+rVV10", "program": "our DFT code", "energy_above_hull_meV_per_atom": 28, "magnetic_order": "none"}, "notes_on_the_results": {"notes": ["Part of Sn 5p lies far down, among the s bands, which pull its lower mark down to −12.2 eV, and can pull its centre too, which comes out at −4.81 eV, so neither is given as a value.", "The remaining notes are on the crystal's structure and ground state.", "The crystal lies 28 meV per atom above another structure of this formula, one built by analogy with a form of Li₂SnS₃, in space group C2/c."]}, "run_times": {"this_property": ["Our DFT code, r²SCAN+rVV10 single point with density of states (24 atoms, 60 k-points, 360-point k-mesh for the density of states): 93 s on 16 vCPUs (AMD EPYC)."]}}